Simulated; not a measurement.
{"formula": "InCr3Te3", "space_group": "P6_3/m", "property": "altermagnetism and spin splitting", "method": {"name": "r²SCAN", "program": "dft", "known_error": "Its classing of a given order agreed with a second analysis for all 137 antiferromagnets in our tests, so it is as sure as the calculated order and structure."}, "notes": ["These values belong to the calculated collinear order, which may well not be the real one, and another order would have others.", "In the calculated order, spins are opposed in all of the Cr–Cr pairs at 2.95 Å and in none at 3.04 Å. The real crystal's pattern can be another.", "The values leave out spin–orbit coupling.", "The remaining notes are on the crystal's structure and ground state.", "r²SCAN can choose the wrong magnetic order, or give one to a crystal that really has none.", "r²SCAN puts the magnetic metals Cr, Fe and Co too low in energy beside many of their compounds, so this crystal's energy above the hull may be too high."], "caution": "The crystal's structure or ground state is in some doubt; see the notes after the results.", "values": {"is_altermagnet": false, "largest_spin_moment_within_a_sphere_μB": 3.47}, "structure": {"cell": {"a": 9.438, "c": 4.727}, "sites": [["In", "2c", "1/3", "2/3", 0.25], ["Cr", "6h", 0.0385, 0.2025, 0.25], ["Te", "6h", 0.3656, 0.2964, 0.25]], "relaxed_in": "r²SCAN", "starting_structure": "a guess, made by putting other elements into another crystal's structure, and relaxing or resizing it with learned potentials"}, "ground_state": {"method": "r²SCAN", "program": "dft", "energy_above_hull_meV_per_atom": 104, "magnetic_order": "antiferromagnetic"}, "notes_on_the_results": {"notes": ["It isn't an altermagnet, since an inversion takes one spin's atoms to the other's, which makes the two spins' bands the same at every k-point. None of the orders that were searched is one.", "The remaining notes are on the crystal's structure and ground state.", "The crystal's relaxation moved far from the starting structure.", "Without a U, the gap in r²SCAN of a compound with moments on an open d shell can be several times too narrow."]}}